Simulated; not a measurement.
{"formula": "CdF2·2H2O", "space_group": "C2/m", "property": "electric field gradients and quadrupole couplings", "method": {"name": "r²SCAN+rVV10", "program": "dft", "known_error": "In our tests on 74 crystals, 83 quadrupole couplings of various elements lay typically 10% from the measured ones, and within 25% four times in five, though small ones can be far off."}, "notes": ["The gradients are for atoms at rest. Vzz is the tensor's principal value of largest size. A coupling is the size of eQVzz/h, for the isotope's tabulated quadrupole moment Q (Stone, IAEA, INDC(NDS)-0833, 2021).", "Our tests had no ²H. Where water or a CH₃, NH₃ or NH₄ group turns, a measured coupling is an average, and can be far smaller.", "The remaining notes are on the crystal's structure and ground state.", "The gap in r²SCAN+rVV10 is typically 20 to 30% too narrow, by our tests."], "caution": "Some of these results are doubtful; see the notes after them.", "structure": {"cell": {"a": 6.438, "b": 8.009, "c": 3.409, "beta": 102.49}, "sites": [["Cd", "2a", 0, 0, 0], ["O", "4g", 0, 0.2773, 0], ["H", "8j", 0.0995, 0.3495, 0.1828], ["F", "4i", 0.2354, 0, 0.5895]], "relaxed_in": "r²SCAN+rVV10", "starting_structure": "a calculated one, made by putting other elements into a structure from the Materials Project or the Crystallography Open Database and relaxing it with the learned potential PET-OMat"}, "values": {"sites": {"Cd": {"Vzz_1e21_V_per_m2": 6.24, "asymmetry": 0.95}, "O": {"Vzz_1e21_V_per_m2": -14.9, "asymmetry": 0.58, "Vzz_axis": "at 90° to the line to its nearest atom, an H", "isotope": "17O", "quadrupole_coupling_size_MHz": 9.24, "highest_NQR_line_MHz": 2.62}, "H": {"Vzz_1e21_V_per_m2": 3.42, "asymmetry": 0.15, "isotope": "2H", "quadrupole_coupling_size_MHz": 0.236, "highest_NQR_line_MHz": 0.186}, "F": {"Vzz_1e21_V_per_m2": -3.03, "asymmetry": 0.85}}}, "ground_state": {"method": "r²SCAN+rVV10", "program": "dft", "energy_above_hull_meV_per_atom": 19, "magnetic_order": "none"}, "notes_on_the_results": {"notes": ["By Löwdin's projections, O's p orbital along the axis of Vzz holds 1.97 electrons, and the two across it 1.59 each on average. These counts move charge from anions to cations, so they compare only between sites with like neighbours, and to about 0.03 electron. In our tests such counts followed large changes of a gradient, but not always those of about 10%.", "Where the asymmetry is near 1, Vzz's sign and axis say little."]}, "run_times": {"this_property": ["r²SCAN+rVV10 single point with electric field gradients (9 atoms, 480 k-points): 15 s on 4 vCPUs (Intel Xeon).", "r²SCAN+rVV10 single point (9 atoms, 480 k-points): 21 s on 4 vCPUs (Intel Xeon).", "Together these used 2.4 vCPU-minutes."]}}